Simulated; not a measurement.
{"formula": "Rb3SmTb2Te6", "space_group": "C2/m", "property": "refractive index and optical absorption", "method": {"name": "r²SCAN+rVV10 by independent particles, moved to HSE06's gap, without excitons, local fields, phonons or spin–orbit coupling", "program": "our DFT code", "known_error": "We have no test with 4f electrons held in the core, and in our tests on 54 other crystals with direct gaps over 1.2 eV, it missed the refractive index measured below the gap by 3% on average."}, "notes": ["If p, d or f levels of Te form a band edge, spin–orbit coupling mixes them, which can brighten a weak or forbidden transition, though not one that parity forbids. The 4f electrons of Sm and Tb are held in the core, so every transition from or to them is missing, and the real crystal can absorb light below these onsets.", "The onsets share the error of HSE06's gap. In our tests on six semiconductors with 4f electrons in the core, HSE06's gap was narrower than the measured one, mostly an edge of absorption, by 0.35 eV on average and by up to 0.6.", "Coordinates of k are in the reciprocal axes of the conventional cell.", "The remaining notes are on the crystal's structure and ground state.", "Sm and Tb are calculated as trivalent, with their 4f electrons held in the core, so those moments and levels are left out. Their PAW files are pslibrary's, regenerated with an added f projector that was set by agreement with VASP.", "Sm's empty 4f level may really lie below the conduction band, and narrow the gap.", "The gap in r²SCAN+rVV10 is typically 20 to 30% too narrow, by our tests.", "With spin–orbit coupling a gap in r²SCAN+rVV10 is usually too narrow, so it needn't be nearer the real one than the gap without.", "The ground state's values with spin–orbit coupling are our DFT code's without it, plus the changes that VASP finds in r²SCAN, since our DFT code can't add it with our PAW files that hold 4f electrons in the core."], "caution": "Some of these results are doubtful; see the notes after them.", "structure": {"cell": {"a": 7.818, "b": 13.541, "c": 8.832, "beta": 107.16}, "sites": [["Rb", "2a", 0, 0, 0], ["Rb", "4g", 0, 0.3346, 0], ["Sm", "2d", 0, 0.5, 0.5], ["Tb", "4h", 0, 0.1669, 0.5], ["Te", "4i", 0.2307, 0, 0.7031], ["Te", "8j", 0.2364, 0.3315, 0.7037]], "relaxed_in": "r²SCAN+rVV10", "starting_structure": "a calculated one from the Alexandria database"}, "values": {"refractive_index_at_long_wavelengths": 2.48, "electronic_permittivity": 6.14, "refractive_index_at_589_nm": 2.78, "refractive_index_at_589_nm_by_polarisation": {"perpendicular to the ab plane": 2.58, "along b": 2.87, "along a": 2.87}, "birefringence_at_long_wavelengths": 0.16, "birefringence_at_589_nm": 0.292, "abbe_number": null, "onset_of_direct_absorption_at_1_per_μm_eV": 2.8, "onset_above_band_gap_eV": 0.89, "onset_of_direct_absorption_at_10_per_μm_eV": 2.89, "direct_absorption_at_589_nm_per_μm": 0, "efficiency_of_an_ideal_solar_cell_0.5_μm_thick_by_direct_absorption_percent": 4.5}, "ground_state": {"method": "r²SCAN+rVV10", "program": "our DFT code", "energy_above_hull_meV_per_atom": 0, "magnetic_order_without_4f_moments": "none"}, "notes_on_the_results": {"notes": ["Every transition is moved up by 0.41 eV, which makes the least direct gap 2.55 eV, as in HSE06. The band gap in HSE06 is 1.92 eV, and without phonons nothing is absorbed between the two.", "The transition across r²SCAN+rVV10's least direct gap, at a point near k = (0, 0.87, 0), is forbidden or nearly so: its Kane energy 2|p|²/m is under 0.01 eV. The first transition at that point whose mean Kane energy is 1 eV or more lies 0.39 eV higher.", "The polarisations' onsets lie close together: their spread, from where one reaches 1 per μm to where all do, is 0.06 eV.", "Up to 10 eV, the mean ε₂, smoothed by 0.1 eV, has peaks of 11 at 3.2 eV, 8.8 at 5.3 eV and 8.4 at 6.4 eV.", "The mean index rises by 0.3833 from 656 to 486 nm, for an Abbe number of 4.6, which doesn't count, since the crystal absorbs at or near those wavelengths.", "Sunlight (AM1.5G) offers 16.5 mA/cm² above the band gap of 1.92 eV, of which a film 500 nm thick on a mirror, with no reflection at its front, absorbs 3.1 by direct transitions. With only the radiative loss of a perfect absorber with that gap, a film's efficiency would be 4.5%. With so indirect a gap a real film also absorbs with a phonon's help, as silicon does, and could be far more efficient.", "Spin–orbit coupling, which is left out, narrows the least direct gap by an estimated 0.12 eV, and may move the onsets by as much.", "The remaining notes are on the crystal's structure and ground state.", "The ground state's band edges weren't searched for again with spin–orbit coupling, so its gap with that may be too wide."]}, "run_times": {"this_property": ["Our DFT code, HSE06 single point with band energies (12 atoms, 3×3×3 k-mesh, bands at 8 k-points): 6.0 min on 16 vCPUs (Intel Xeon).", "Our DFT code, r²SCAN+rVV10 single point with independent-particle optics (12 atoms, 36 k-points, 169 bands, k·p interpolation between the k-points): 93 s on 4 vCPUs (Intel Xeon).", "Our DFT code, r²SCAN+rVV10 single point with independent-particle optics (12 atoms, 36 k-points, 1 k-point for the optics, 41 empty bands): 41 s on 4 vCPUs (Intel Xeon).", "Together these used 1.7 vCPU-hours."]}}